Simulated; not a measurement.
{"formula": "La2RuGe2", "space_group": "C2/m", "property": "Bader charges", "method": {"name": "r²SCAN, with Bader's analysis of the density", "program": "our DFT code", "known_error": "In our tests on over 100 crystals, our DFT code's and VASP's mean charges of an element differed by 0.01 e in the median, and by about 0.3 e at most, in perchlorates, where our DFT code's match a calculation with all the electrons."}, "notes": ["Sites are numbered by element in the order of the structure's list, and are given only where an element's atoms differ by 0.05 e or more.", "A Bader charge is not an oxidation state: in a salt it's usually smaller, and in an alloy it also counts how the atoms share the space.", "Our own script averages the atoms' charges, and gives any maximum of the density on a bond between two like atoms of a non-metal or metalloid to those atoms.", "Electrons between the atoms, as in an electride, count as an atom's unless the density has a maximum there.", "The remaining notes are on the crystal's structure and ground state.", "r²SCAN can give a metal moments that are too large, or that the real one lacks, and can choose the wrong order."], "caution": "The crystal's structure or ground state is in some doubt; see the notes after the results.", "values": {"mean_charges_e": {"La": 1.3, "Ru": -0.79, "Ge": -0.91}, "charges_of_unlike_sites_e": {"La1": 1.36, "La2": 1.25, "Ge1": -0.55, "Ge2": -1.26}, "mean_basin_volumes_Å3": {"La": 24.6, "Ru": 21.5, "Ge": 24.2}}, "structure": {"cell": {"a": 11.57, "b": 4.388, "c": 10.857, "beta": 120.26}, "sites": [["La", "4i", 0.0012, 0, 0.1706], ["La", "4i", 0.1836, 0, 0.6005], ["Ru", "4i", 0.2791, 0, 0.1196], ["Ge", "4i", 0.3314, 0, 0.9249], ["Ge", "4i", 0.5042, 0, 0.6333]], "relaxed_in": "r²SCAN", "starting_structure": "a calculated one, made by putting other elements into a structure from the Materials Project or the Crystallography Open Database and relaxing it with the learned potential PET-OMat"}, "ground_state": {"method": "r²SCAN", "program": "our DFT code", "energy_above_hull_meV_per_atom": 61, "magnetic_order": "ferromagnetic", "kind_of_order_is_decided_in_this_method": false}, "notes_on_the_results": {"notes": ["The remaining notes are on the crystal's structure and ground state.", "The magnetic order is undecided, since a rougher run with opposed spins, which are slight within the atomic spheres, ended near or below parallel spins and wasn't followed up."]}, "run_times": {"this_property": ["Our DFT code, r²SCAN single point with Bader charges (10 atoms, 432 k-points, spin-polarised): 66 s on 16 vCPUs (AMD EPYC)."]}}